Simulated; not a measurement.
{"title": "Selective deposition: Mo(CO)₆ [hexacarbonylmolybdenum] on a layer of the inhibitor NMe₃ [trimethylamine] on bare Mo(110)", "layer": {"each_molecule_binds_by": "NMe₃ → C₃H₈N* + ½ H₂", "molecules_in_the_full_cell": 5, "molecules_per_nm2": 3.3, "note": "The layer is taken as given here, whether or not it would form and last at a process's temperature."}, "notation": "A star marks what is bound to the surface, and an inhibitor's group is written as its formula in square brackets.", "series": [{"series": "Selective deposition: Mo(CO)₆ [hexacarbonylmolybdenum] on a layer of NMe₃ [trimethylamine] on each surface", "what_changes": "the surface"}, {"series": "Selective deposition: each precursor on a layer of NMe₃ [trimethylamine] on bare Mo(110)", "what_changes": "the precursor"}, {"series": "Selective deposition: Mo(CO)₆ [hexacarbonylmolybdenum] on a layer of each inhibitor on bare Mo(110)", "what_changes": "the inhibitor"}], "method": {"slab": "The slab was cut from the bulk crystal, with 4 atomic layers. The lowest 2 are held at the bulk's places. Its pattern was then repeated in a wider cell. Learned potentials proposed the layer's packing. For this record DFT relaxed all but the 44 held atoms of the slab's 148 (Mo₈₈C₁₅H₄₀N₅), in a periodic cell of 12.96 by 13.34 Å at 117° (1.54 nm²) that is 30 Å high. Those atoms and that height are the full layer's.", "dft": "Plane-wave PAW DFT, with a cutoff of 540 eV (around which the plane waves fade out), a 2×2 mesh of k-points shifted from Γ by 0.5 and 0.5 of a step, Gaussian smearing of 0.2 eV and a dipole correction. Each gas is one molecule in a box, at the same cutoff. Structures were converged on r²SCAN+rVV10's own forces, to 0.05 eV/Å, or at worst 0.1, unless a doubt says otherwise, by our optimiser, in which a learned potential only chooses the next point. Each energy is then a single point with a search for lower electronic states, magnetic ones included. The values in optB88-vdW and rev-vdW-DF2 are such single points on r²SCAN+rVV10's structures, and not those methods' own minima or saddles.", "search": "The structures were proposed by the potential PET-MAD (PET-MAD-S 1.6, learned from r²SCAN without spin), with D3(BJ) added. For binding, the whole precursor was dropped on the layer from up to 32 starts, and the lowest were briefly annealed with the layer. A reaction's own start counts as bound too, unless the potential's way in to it has a hump that would hinder it. A lower start behind such a hump is noted, or listed as a reaction if it binds by over 1.8 eV. Each search's energies count from the lowest, in DFT, of a few forms of the layer alone, among them any lower one that it had itself made. These reactions were searched, unless a note says otherwise: the sort that is fastest on the clean face and up to two others, at the roomiest places that the layer leaves, and the likeliest of a few sorts of attack on the inhibitor. For each, the precursor was lowered into the layer from up to 32 starts, held with its bonds half made, and annealed. The lowest structures were climbed to saddles, or scanned along those bonds. Where the top was low, the precursor was also drawn back out by stages, to look for a higher point on its way in. DFT then converged the best path's top and its products, but didn't follow the path between them. A saddle has a negative curvature in DFT along the reacting bonds, and may have soft unstable motions besides. Where none was reached, the top is a structure that springs held, without the springs' energy, which can lie above or below the true saddle. Where the way in has a top too, the values are for the one whose free energy at 500 K is estimated to be higher, and each rate takes whichever is higher by its own method and temperature. A second learned potential also annealed some of the best structures, and its structure is used where DFT found that clearly lower. A lower pose or path, or another reaction altogether, may exist.", "states": "All of these are r²SCAN+rVV10's, unless a key names another method. An atom's number is its place in the cell, and a bonded neighbour is any atom within about 1.3 times the sum of the covalent radii, which at a saddle can be a mere contact. Energies count from the surface before the step, with any arriving gas far away. The dipole is the whole cell's, and is positive where its positive end is on top. The room above a site is the mean distance to the inhibitors' nearest heavy atom from points 1.5, 3 and 4.5 Å above it, each counted up to 6 Å. Positions are those of the precursor and the atoms that hold it, with the vacuum along +z.", "rates": "Rates are by transition-state theory, from each named method's energies on r²SCAN+rVV10's structures, with a value for each temperature. The spread is the range of the methods' logarithms. rev-vdW-DF2 and optB88-vdW are close kin, so their agreement shows little. Gases are ideal, with their translation, rigid rotation, symmetry number and spin. Estimated vibrations come from a rule of ours, which turns a gas's rigid motions into soft vibrations and is fitted to calculated ones, so their prefactors are only typical ones. On 919 calculated states, most of them outside that fit, it misses the free energy's thermal part by 12% on average (about 13-fold in a rate at 280 °C), and by far more with bulky ligands, so it's shifted to match a like calculated state where there is one. For a bulky precursor that is bonded or reacting on an insulator's layer, that shift instead comes from fits of ours to how tightly its structure is held, made on about 4,000 calculated states. With each face left out in turn, they miss those states' thermal part by 5% on average (about threefold in a rate at 250 °C). They're less sure in the most crowded states, and at a top that is no saddle. On a conductor's layer the same fits are used, and are less sure, since they were made on insulators. They're corrected there by half of their mean miss on the clean face, for that precursor or else for others. Every site is taken to cover 0.2 nm², to match the calculated one, to ignore its neighbours and to trap each molecule that strikes it while it's empty. Desorption follows from that by detailed balance. “At once” marks a constant over kT/h, about 10¹³ s⁻¹, where this theory fails and no spread is given. A reaction's rate is how fast an unreacted site is converted for good, if that were its only reaction. A product can fall back until its by-product leaves, or until a further step uses it up, which is assumed to take a second. Only the time that a site spends unreacted is counted, unless a reaction's note says otherwise, so a rate can exceed that step's. The rate includes the wait for a molecule, so it can't exceed the collisions, and methods that all reach that limit may still differ on the barrier. Tunnelling, other conformers and a weakly bound molecule's free gliding are left out, so the spread isn't the whole error. These are single steps on an ideal face, and not rates of growth."}, "known_errors": ["This method's transition states missed our check against measurements: r²SCAN+rVV10 put 18 of 19, mostly of small molecules on silicon and metals, lower against the gas than experiments do, and was off by 0.38 eV on average (76% of their mean size, or 3.7 decades in a rate at 250 °C), and rev-vdW-DF2 by 0.30 eV (59%). A second check judged r²SCAN+rVV10's mean errors by pass marks that we fixed beforehand. Its measurements are mostly of small molecules, and its desorptions mostly of weakly bound ones, near 200 K. The 55 free-energy barriers to desorption from metals were 22% off, mostly too high, which passes, but is no better than guessing one value for all (rev-vdW-DF2 was 30% off, mostly too low, and misses). Without Au and Ag r²SCAN+rVV10's error is 32%, which would miss. The 31 on bare oxides and graphite were 18% off, which passes (rev-vdW-DF2 was 29% off, and misses). The 20 prefactors of desorption were 1.5 decades off, mostly too high, which only just passes, but is no better than guessing one value for all. The 16 free-energy barriers to a first reaction on metals were 26% off, mostly too low, which misses (rev-vdW-DF2 was 26% off, mostly too low, and misses). The 14 free-energy barriers to a layer's decomposition on metals were 51% off, mostly too high, which misses, and is no better than guessing one value for all (rev-vdW-DF2 was 50% off, and misses). The worst was four times too high, in a perfect layer that left its fragments no free site, and 3 more layers gave no value. The 10 chances that a precursor reacts at a collision were 4.2 decades off, too high in 8, which misses, and is no better than guessing one value for all (rev-vdW-DF2 was 4.0 decades off, too high in 8, and misses). About half of those references are our estimates from the dose that saturates a face, whereas the calculation is for its best site. The 12 chances that H₂ or CH₄ reacts at a collision with a metal were 1.6 decades off, too high in 12, which passes (rev-vdW-DF2 was 1.0 decades off, too high in 10, and passes). The 43 full layers' densities were 27% off, which misses. On metals the outcome was right for 42 of 43 molecules that react on heating, and 18 of 27 that leave whole, which misses. Another 5 of its slowest cases hadn't ended. No rate was checked for a precursor of Mo, Ru or Hf, on a native oxide, or for any precursor on a layer.", "The layer is one packing in a small periodic cell, on an ideal slab, and a missing molecule repeats in every cell. A real layer has a range of gaps, and boundaries and dirt, and can spread aside to make room. A co-reactant can also change it, as by hydrolysing a silane's remaining ligands. So these numbers don't say whether a real film grows. No barrier in a layer has been checked against a measurement.", "Forty cases on layers were searched again, from another seed and with twice the effort. In r²SCAN+rVV10, 76 bound states moved by 0.06 eV on average (5% of the binding), and three were lower by 0.2 to 0.9 eV. 126 reactions' tops moved by 0.15 eV (13% of their mean distance from the gas's level): 12 were lower by 0.2 to 1.3 eV, and 14 higher by 0.2 to 1.0. So the fastest rate at 250 °C moved over a hundredfold on 17 of 75 faces. Both searches share their potentials and their rules for sites, and can miss the same path.", "Outside the rates, energies are electronic ones, extrapolated to no smearing, with no zero-point, thermal or entropy terms and no spin–orbit coupling. They hold for this slab and coverage, and the slab's size wasn't varied for this case.", "These are calculated steps on ideal slabs, and no forecast of whether or where a film grows, even where the methods agree. A rule that we built on such steps called 22 of 50 published cases of selective deposition rightly (44%), where always saying “no selectivity” gets 25."], "on_the_full_layer": {"the_layer_alone": {"room_above_the_roomiest_site_Å": 2.3, "work_function_eV": 2.33, "dipole_e_Å": 2.15}, "binding": {"value": {"quantity": "adsorption energy of the whole precursor, which is negative where it binds", "eV": {"r²SCAN+rVV10": -0.51, "optB88-vdW": -0.67, "rev-vdW-DF2": -0.44}, "agreement": "The slab's 3 methods with dispersion agree on the sign, and span 0.23 eV, or 45% of r²SCAN+rVV10's value."}, "held_by": "no bond or hydrogen bond, going by distances", "shortest_distances_Å": {"its O to an inhibitor's H": 2.57}, "height_of_its_Mo_above_the_undisturbed_layer's_highest_heavy_atom_Å": 3.0, "bader_charge_of_the_bound_molecule_e": -0.21, "notes_on_the_results": {"doubts": ["The whole precursor binds more strongly once it has entered between the inhibitors, which is listed as a reaction."]}}, "reactions": [{"sort": "scission of its Mo–CO bond", "equation": "Mo(CO)₆ → Mo(CO)₅* + CO*"}, {"sort": "the whole precursor's entry between the inhibitors, to bind there", "equation": "Mo(CO)₆ → Mo(CO)₆*, between the inhibitors"}], "not_searched": ["No attack on the inhibitor was searched, since none of the usual sorts suits it and this precursor."], "rates": {"celsius": [150, 250, 350], "gas_pressure_Pa": 10, "log10_collisions_with_a_site_per_second": [4.2, 4.2, 4.1], "the_whole_molecule": {"vibrations": "estimated", "entropy_of_adsorption_J_per_mol_K_at_250_C_and_1_bar": -162, "desorption": {"log10_prefactor_per_second_at_250_C": 16.4, "arrhenius_activation_energy_eV_at_250_C": {"r²SCAN+rVV10": 0.39, "optB88-vdW": 0.56}, "log10_rate_constant_per_second": {"r²SCAN+rVV10": [11.7, 12.6, "at once"], "rev-vdW-DF2": [12.5, "at once", "at once"], "optB88-vdW": [9.7, 11.0, 11.9], "spread": [2.8, null, null]}}, "log10_share_of_sites_taken_if_it_did_not_react": {"r²SCAN+rVV10": [-7.5, -8.5, -9.1], "rev-vdW-DF2": [-8.3, -9.1, -9.6], "optB88-vdW": [-5.5, -6.9, -7.8], "spread": [2.8, 2.2, 1.8]}}, "reactions": [{"equation": "Mo(CO)₆ → Mo(CO)₅* + CO*"}, {"equation": "Mo(CO)₆ → Mo(CO)₆*, between the inhibitors"}]}}, "on_the_layer_with_one_molecule_missing": {"the_layer_alone": {"room_above_the_roomiest_site_Å": 3.4, "work_function_eV": 2.58, "dipole_e_Å": 1.93}, "binding": {"value": {"quantity": "adsorption energy of the whole precursor, which is negative where it binds", "eV": {"r²SCAN+rVV10": -0.68, "optB88-vdW": -0.79, "rev-vdW-DF2": -0.55}, "agreement": "The slab's 3 methods with dispersion agree on the sign, and span 0.24 eV, or 35% of r²SCAN+rVV10's value."}, "held_by": "bonding of its O to the face's Mo", "shortest_distances_Å": {"its O to the face's Mo": 2.22}, "height_of_its_Mo_above_the_undisturbed_layer's_highest_heavy_atom_Å": 2.1, "bader_charge_of_the_bound_molecule_e": -0.37}, "reactions": [{"sort": "scission of its Mo–CO bond", "equation": "Mo(CO)₆ → Mo(CO)₅* + CO*"}], "not_searched": ["No further reaction was searched, since in the learned potential the precursor reacts freely with the face itself."], "rates": {"celsius": [150, 250, 350], "gas_pressure_Pa": 10, "log10_collisions_with_a_site_per_second": [4.2, 4.2, 4.1], "the_whole_molecule": {"vibrations": "estimated", "entropy_of_adsorption_J_per_mol_K_at_250_C_and_1_bar": -171, "desorption": {"log10_prefactor_per_second_at_250_C": 16.9, "arrhenius_activation_energy_eV_at_250_C": {"r²SCAN+rVV10": 0.65, "rev-vdW-DF2": 0.52, "optB88-vdW": 0.76}, "log10_rate_constant_per_second": {"r²SCAN+rVV10": [9.1, 10.6, 11.6], "rev-vdW-DF2": [10.6, 11.9, 12.6], "optB88-vdW": [7.8, 9.6, 10.7], "spread": [2.8, 2.3, 1.9]}}, "log10_share_of_sites_taken_if_it_did_not_react": {"r²SCAN+rVV10": [-4.9, -6.5, -7.5], "rev-vdW-DF2": [-6.4, -7.7, -8.5], "optB88-vdW": [-3.6, -5.4, -6.6], "spread": [2.8, 2.3, 1.9]}}, "reactions": [{"equation": "Mo(CO)₆ → Mo(CO)₅* + CO*"}]}}, "run_times": ["annealing of the layer with the learned potential PET-MAD and D3(BJ), 2 runs (136 to 148 atoms): 403 to 440 s each on 16 vCPUs (AMD EPYC).", "search for the precursor's poses on the layer with the learned potential PET-MAD and D3(BJ), 2 runs (149 to 161 atoms): 975 to 1,025 s each on 16 vCPUs (AMD EPYC).", "search for the precursor's reaction in the layer with the learned potential PET-MAD and D3(BJ), 2 runs (149 to 161 atoms): 2,999 to 3,207 s each on 16 vCPUs (AMD EPYC).", "r²SCAN+rVV10 relaxation of a molecule in the DFT code, with the learned potential PET-MAD choosing the steps (13 atoms): 85 s on 8 vCPUs (AMD EPYC).", "r²SCAN+rVV10 single point of a molecule in the DFT code, with a search for lower electronic states (13 atoms): 46 s on 8 vCPUs (AMD EPYC).", "r²SCAN+rVV10 relaxation, with the learned potential PET-MAD choosing the steps, 10 runs (136 to 161 atoms): 58 to 964 s each on 16 vCPUs (AMD EPYC, Intel Xeon).", "anneals by molecular dynamics, and relaxations with a learned potential, and not DFT, 5 runs (149 to 161 atoms): 131 to 230 s each on one shared H100.", "r²SCAN+rVV10 single point, with a search for lower electronic states, 10 runs (136 to 161 atoms): 1,132 to 3,555 s each on 16 vCPUs (AMD EPYC, Intel Xeon).", "r²SCAN+rVV10 held relaxation, with the learned potential PET-MAD choosing the steps (161 atoms): 849 s on 16 vCPUs (AMD EPYC).", "r²SCAN+rVV10 search for a saddle in the DFT code, with the learned potential PET-MAD choosing the steps, 3 runs (149 to 161 atoms): 560 to 3,616 s each on 16 vCPUs (AMD EPYC, Intel Xeon).", "rev-vdW-DF2 single point, with a search for lower electronic states, 10 runs (136 to 161 atoms): 441 to 3,204 s each on 16 vCPUs (AMD EPYC, Intel Xeon).", "optB88-vdW single point, with a search for lower electronic states, 9 runs (136 to 161 atoms): 534 to 2,531 s each on 16 vCPUs (AMD EPYC, Intel Xeon).", "rev-vdW-DF2 single point of a molecule in the DFT code, with a search for lower electronic states (13 atoms): 25 s on 8 vCPUs (AMD EPYC).", "optB88-vdW single point of a molecule in the DFT code, with a search for lower electronic states (13 atoms): 25 s on 8 vCPUs (AMD EPYC).", "a run of the DFT code that needed more memory (161 atoms): 1,387 s on 16 vCPUs (Intel Xeon).", "optB88-vdW single point, with a search for lower electronic states (161 atoms): 455 s on 32 vCPUs (Intel Xeon)."]}